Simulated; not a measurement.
{"formula": "SrY2O4", "space_group": "Fd-3m", "property": "Seebeck coefficient against doping and temperature", "of": {"carriers": "electrons"}, "method": {"name": "Boltzmann equation at a constant relaxation time, on HSE06's bands with spin–orbit coupling, as our own script fitted them to its levels and r²SCAN's", "program": "The DFT code and BoltzTraP2 26.3.1", "known_error": "In our only tests with gaps over 1 eV in r²SCAN, on three oxides and TiCoSb, whose gaps reach 2.2 eV, it fell short of all 14 measured coefficients, typically by a third."}, "notes": ["BoltzTraP2 interpolated the bands from 59 k-points that symmetry leaves distinct, and misses further points near the edges by about 3 meV.", "Each mass is that of one parabolic band with as many electrons and the same conductivity or Seebeck coefficient.", "While one sign of carrier conducts, the coefficient depends on how the relaxation time changes with energy, and not on its length. The second set of values has scattering in proportion to the density of states, which in doped crystals missed measurements by more, nearly always falling short, and sometimes had the wrong sign.", "Doping only moves the Fermi level in the static crystal's bands, which is crude at 10²¹ per cm³. Phonon drag and polarons are left out, and whether the crystal can be so doped or so heated isn't calculated.", "The remaining notes are on the crystal's structure and ground state.", "The gap in r²SCAN is typically 20 to 30% too narrow, by our tests."], "caution": "Some of these results are doubtful; see the notes after them.", "values": {"net_doping_per_cm3": [1e+18, 1e+19, 1e+20, 1e+21], "seebeck_coefficient_microvolt_per_K": {"300 K": [-393, -203, -63, null], "600 K": [-483, -288, -118, null], "900 K": [-541, -345, -166, null]}, "seebeck_coefficient_with_scattering_by_density_of_states_microvolt_per_K": {"300 K": [-343, -160, -36, null], "600 K": [-431, -238, -75, null], "900 K": [-482, -286, -107, null]}, "conductivity_over_relaxation_time_1e18_per_ohm_m_s": {"300 K": [0.06, 0.6, 5.6, null], "600 K": [0.058, 0.57, 5.4, null], "900 K": [0.055, 0.54, 5.1, null]}, "fermi_level_above_the_conduction_band_bottom_eV": {"300 K": [-0.05, 0.02, 0.16, null], "600 K": [-0.16, -0.04, 0.15, null], "900 K": [-0.29, -0.11, 0.12, null]}, "conductivity_mass_in_electron_masses": {"300 K": [0.47, 0.47, 0.51, null], "600 K": [0.49, 0.49, 0.52, null], "900 K": [0.52, 0.52, 0.55, null]}, "seebeck_mass_in_electron_masses": {"300 K": [0.46, 0.46, 0.46, null], "600 K": [0.46, 0.46, 0.48, null], "900 K": [0.48, 0.48, 0.51, null]}, "highest_power_factor_over_relaxation_time_1e10_W_per_m_K2_s": {"300 K": 2.7, "600 K": 11, "900 K": 25}, "doping_at_that_power_factor_per_cm3": {"300 K": 3e+19, "600 K": 8e+20, "900 K": 9e+20}, "seebeck_coefficient_at_that_power_factor_microvolt_per_K": {"300 K": -136, "600 K": -60, "900 K": -86}, "with_a_coefficient_of_at_least_100_microvolt_per_K": {"highest_power_factor_over_relaxation_time_1e10_W_per_m_K2_s": {"600 K": 7.5, "900 K": 18}, "doping_at_that_power_factor_per_cm3": {"600 K": 8e+19, "900 K": 4e+20}, "seebeck_coefficient_at_that_power_factor_microvolt_per_K": {"600 K": -134, "900 K": -101}}, "gap_of_these_bands_eV": 5.28}, "structure": {"origin_choice": 2, "cell": {"a": 9.78}, "sites": [["Sr", "8a", 0.125, 0.125, 0.125], ["Y", "16d", 0.5, 0.5, 0.5], ["O", "32e", 0.2669, 0.2669, 0.2669]], "relaxed_in": "r²SCAN", "starting_structure": "a calculated one from the Open Quantum Materials Database"}, "ground_state": {"method": "r²SCAN", "program": "dft", "energy_above_hull_meV_per_atom": 26, "magnetic_order": "none"}, "notes_on_the_results": {"notes": ["The bands are r²SCAN's, corrected by a fit to HSE06's own levels at 35 k-points. Near the edges the fit misses a point that is left out of it by about 2 meV, on average.", "The bands have a gap of 5.28 eV, against a gap of 4.34 eV in r²SCAN with spin–orbit coupling.", "Within 0.3 eV of their bottom, the conduction bands have minima at Γ (one valley).", "A null Seebeck coefficient at one doping is where the Fermi level would lie over 0.5 eV beyond the gap, which wasn't calculated.", "The highest power factor is sought among the dopings of 10¹⁷ to 10²¹ per cm³ that give the coefficient the carriers' own sign, and leave the Fermi level within 0.5 eV of the gap. At 600 and 900 K it is still rising at one of those limits. At 600 and 900 K its coefficient is under 100 μV/K in size, so the carriers' own conduction of heat would leave a poor thermoelectric.", "The remaining notes are on the crystal's structure and ground state.", "The crystal lies 26 meV per atom above another structure of this formula, a measured one (COD 2002282) in space group Pnma."]}, "run_times": {"this_property": ["r²SCAN+SOC single point with band energies, 3 runs (14 atoms, 4×4×4 k-mesh): from 7 s (bands at 7 k-points) to 30 s (bands at 76 k-points) on 16 vCPUs (AMD EPYC), summing to 46 s.", "r²SCAN+SOC single point with band energies (14 atoms, 4×4×4 k-mesh, bands at 3 k-points): 13 s on 4 vCPUs (AMD EPYC).", "Gaussian-process model of a hybrid's correction to the bands, 3 runs: 1 to 2 s each on 4 vCPUs (AMD EPYC), summing to 4 s.", "HSE06+SOC single point with band energies, 2 runs (14 atoms, 16 k-points, light settings): 75 s (bands at 14 k-points) and 1.7 min (bands at 18 k-points) on 16 vCPUs (AMD EPYC).", "BoltzTraP2, band interpolation and Boltzmann transport (14 atoms, 15 bands, 59 irreducible k-points): 6 s on 4 vCPUs (AMD EPYC).", "BoltzTraP2, band interpolation and search for valleys (14 atoms, 15 bands, 59 irreducible k-points): 2 s on 4 vCPUs (AMD EPYC).", "Together these used 61 vCPU-minutes."]}}